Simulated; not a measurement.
{"series": "Ge on Bi's site in different crystals", "what_changes": "the host, in order of its band gap", "about": "These values are gathered from the members' own records, and the series may have further members that aren't given here. A pair of members is compared in the methods that have both. The methods disagree on it if two put it in opposite orders, each by more than any stated margin, and it's otherwise too close to tell if one is within that margin. Signs are counted likewise. A percentage is null where the mean size is within the margin. Agreement between methods doesn't show that they're right.", "quantities": [{"quantity": "the donor level, at which it stops being positive, in eV below the conduction-band bottom", "methods_and_checks": ["Each member is one guest atom in a supercell at one k-point, corrected for the cell's size, and usually by a larger cell in r²SCAN, which in narrow gaps has four. With VASP its structures were searched for in PBEsol and relaxed in r²SCAN, with rVV10 where that is named. The hybrids HSE06 and DD-RSH-CAM, in our DFT code, start mainly from those and from each other's, and r²SCAN's levels are set against HSE06's band edges, so the three aren't independent. Spin–orbit coupling is left out. Where an element has several sites, members may be on different ones. A value that isn't settled is left out, and the members' own records have further doubts. On 104 measured levels r²SCAN was 14% of the gap off on average, which passed our mark. It missed on 3d metals on a site and in Ge. On 105 measured levels HSE06 was 13% of the gap off on average, which passed our mark. It missed on 3d metals on a site, on interstitials and in Ge. On 98 measured levels DD-RSH-CAM was 16% of the gap off on average, which passed our mark. It missed on 3d metals on a site, on interstitials, in Ge, on single acceptors, on interstitial hydrogen and on 3d metals. The tests of the method as it's run here weren't blind: the calculation, and our rules for which values count, were refined after results on those cases had been seen, though nothing was fitted to them. In earlier blind tests against measurement, all three passed our mark on hydrogen and missed it on single donors, and r²SCAN passed it on 3d metals and missed it on single acceptors. A level in the gap is never negative, so the tally of signs says nothing here."], "members": [{"member": "BiSbTe3 (P2/m)", "note": "None was found in each method."}, {"member": "Bi2Se3 (R-3m)", "note": "It is (+1/−1) in each method.", "r²SCAN+rVV10": 0.57, "HSE06": 0.47, "DD-RSH-CAM": 0.46}, {"member": "Bi2Te3 (R-3m)", "note": "It is (+1/−1) in HSE06. None was found in r²SCAN+rVV10 and DD-RSH-CAM.", "HSE06": 0.82}]}, {"quantity": "the acceptor level, at which it turns negative, in eV above the valence-band top", "methods_and_checks": ["Each member is one guest atom in a supercell at one k-point, corrected for the cell's size, and usually by a larger cell in r²SCAN, which in narrow gaps has four. With VASP its structures were searched for in PBEsol and relaxed in r²SCAN, with rVV10 where that is named. The hybrids HSE06 and DD-RSH-CAM, in our DFT code, start mainly from those and from each other's, and r²SCAN's levels are set against HSE06's band edges, so the three aren't independent. Spin–orbit coupling is left out. Where an element has several sites, members may be on different ones. A value that isn't settled is left out, and the members' own records have further doubts. On 104 measured levels r²SCAN was 14% of the gap off on average, which passed our mark. It missed on 3d metals on a site and in Ge. On 105 measured levels HSE06 was 13% of the gap off on average, which passed our mark. It missed on 3d metals on a site, on interstitials and in Ge. On 98 measured levels DD-RSH-CAM was 16% of the gap off on average, which passed our mark. It missed on 3d metals on a site, on interstitials, in Ge, on single acceptors, on interstitial hydrogen and on 3d metals. The tests of the method as it's run here weren't blind: the calculation, and our rules for which values count, were refined after results on those cases had been seen, though nothing was fitted to them. In earlier blind tests against measurement, all three passed our mark on hydrogen and missed it on single donors, and r²SCAN passed it on 3d metals and missed it on single acceptors. A level in the gap is never negative, so the tally of signs says nothing here."], "members": [{"member": "BiSbTe3 (P2/m)", "note": "A hydrogen-like model gives it in each method.", "r²SCAN+rVV10": 0.0, "HSE06": 0.0, "DD-RSH-CAM": 0.0}, {"member": "Bi2Se3 (R-3m)", "note": "It is (+1/−1) in each method.", "r²SCAN+rVV10": 0.24, "HSE06": 0.37, "DD-RSH-CAM": 0.28}, {"member": "Bi2Te3 (R-3m)", "note": "It is (+1/−1) in HSE06. A hydrogen-like model gives it in r²SCAN+rVV10 and DD-RSH-CAM.", "r²SCAN+rVV10": 0.0, "HSE06": 0.05, "DD-RSH-CAM": 0.0}], "agreement": {"margin": 0.05, "all methods": {"on_each_member's_sign": {"agree": 1, "disagree": 0, "too_close_to_tell": 2}, "on_each_pair's_order": {"agree": 2, "disagree": 0, "too_close_to_tell": 1}}, "HSE06 against r²SCAN+rVV10": {"on_each_member's_sign": {"agree": 1, "disagree": 0, "too_close_to_tell": 2}, "on_each_pair's_order": {"agree": 2, "disagree": 0, "too_close_to_tell": 1}, "mean_difference": 0.06, "mean_absolute_difference_as_percent_of_the_mean_size": 75.0, "mean_absolute_difference_in_changes_between_members_as_percent_of_their_mean_size": 54.2}, "DD-RSH-CAM against r²SCAN+rVV10": {"on_each_member's_sign": {"agree": 1, "disagree": 0, "too_close_to_tell": 2}, "on_each_pair's_order": {"agree": 2, "disagree": 0, "too_close_to_tell": 1}, "mean_difference": 0.0133, "mean_absolute_difference_as_percent_of_the_mean_size": 16.7, "mean_absolute_difference_in_changes_between_members_as_percent_of_their_mean_size": 16.7}}}, {"quantity": "formation energy from the elements at 0 K, with the Fermi level in mid-gap, in eV", "methods_and_checks": ["The guest comes from its element at 0 K, and any atom that it replaces returns to its own, so no compound limits their chemical potentials. The Fermi level is in the middle of HSE06's gap, and each method has its own lowest charge there. The elements have r²SCAN's structures and magnetic orders in each method, but for weak moments and moves worth under 0.05 eV, and any change that r²SCAN found in a larger supercell is added in each. Unless it's noted otherwise, the r²SCAN and rev-vdW-DF2 values are VASP's, shifted by our DFT code's difference from it on single points in r²SCAN. The HSE06 value comes from the same code and supercells as its levels, with no dispersion forces. The rev-vdW-DF2 value comes from single points in VASP on r²SCAN's structures and spins, at each charge within 0.5 eV of the lowest in r²SCAN. HSE06's and rev-vdW-DF2's formation energies haven't been checked against measurements."], "members": [{"member": "BiSbTe3 (P2/m)", "r²SCAN+rVV10": 0.48, "HSE06": 0.4, "rev-vdW-DF2": 0.21}, {"member": "Bi2Se3 (R-3m)", "r²SCAN+rVV10": 0.9, "HSE06": 0.8, "rev-vdW-DF2": 0.56}, {"member": "Bi2Te3 (R-3m)", "r²SCAN+rVV10": 0.67, "HSE06": 0.59, "rev-vdW-DF2": 0.41}], "agreement": {"margin": 0.1, "all methods": {"on_each_member's_sign": {"agree": 3, "disagree": 0}, "on_each_pair's_order": {"agree": 3, "disagree": 0}}, "HSE06 against r²SCAN+rVV10": {"on_each_member's_sign": {"agree": 3, "disagree": 0}, "on_each_pair's_order": {"agree": 3, "disagree": 0}, "mean_difference": -0.0867, "mean_absolute_difference_as_percent_of_the_mean_size": 12.7, "mean_absolute_difference_in_changes_between_members_as_percent_of_their_mean_size": 4.8}, "rev-vdW-DF2 against r²SCAN+rVV10": {"on_each_member's_sign": {"agree": 3, "disagree": 0}, "on_each_pair's_order": {"agree": 3, "disagree": 0}, "mean_difference": -0.29, "mean_absolute_difference_as_percent_of_the_mean_size": 42.4, "mean_absolute_difference_in_changes_between_members_as_percent_of_their_mean_size": 19.0}}}]}